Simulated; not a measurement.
{"formula": "LaPdP", "space_group": "P6_3/mmc", "property": "band gap", "method": {"name": "HSE06, without phonons or spin–orbit coupling", "program": "dft", "known_error": "In our tests HSE06 closed several narrow gaps, of up to 0.3 eV, and an optical one of 0.75 eV. A zero can also be false where the real crystal has a lower symmetry."}, "notes": ["The remaining notes are on the crystal's structure and ground state.", "A crystal with this formula and space group has been made, but this one began from another, predicted structure, and needn't have the same arrangement of atoms."], "structure": {"cell": {"a": 4.28, "c": 15.986}, "sites": [["La", "2a", 0, 0, 0], ["La", "2b", 0, 0, 0.25], ["Pd", "4f", "1/3", "2/3", 0.1276], ["P", "4f", "1/3", "2/3", 0.6222]], "relaxed_in": "r²SCAN", "starting_structure": "a guess, made by putting other elements into another crystal's structure, and relaxing or resizing it with learned potentials"}, "values": {"band_gap_eV": 0.0}, "ground_state": {"method": "r²SCAN", "program": "dft", "energy_above_hull_meV_per_atom": 0, "band_gap_eV": 0.0, "magnetic_order": "none"}, "notes_on_the_results": {"notes": ["The valence and conduction bands overlap, by at least 0.55 eV."]}, "run_times": {"this_property": ["HSE06 single point with band energies (12 atoms, 98 k-points, bands at 7 k-points): 62 s on 16 vCPUs (AMD EPYC)."]}}